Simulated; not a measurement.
{"formula": "SrCaCu2Ge2", "space_group": "P-3m1", "property": "orbital make-up of the electronic states", "method": {"name": "r²SCAN, with Löwdin's projections of the states", "program": "our DFT code", "known_error": "In our tests on 61 crystals, our DFT code and VASP agreed within 0.05 eV on a centre and 1 point on a share nine times in ten, but another choice of orbitals often changes a share by 10 to 60% of itself, and typically moves a centre by 0.1 eV, or by 0.3 for an early metal's d and 0.7 for a metal's p."}, "notes": ["Our DFT code projects the states on free atoms' orbitals, made orthogonal by Löwdin's method, and our own script averages over energy, so counts and shares are approximate.", "A shell's centre is the mean energy of the middle 80% of its filled states, over all its element's atoms, and its marks are the means around their 10% and 90% points. Its count includes its share of the bonds, so a formally empty shell has one too.", "Energies are from the Fermi level, and states are counted down to −12 eV, or −17 for Ge 4s and Ge 4p. A shell may have gaps between its marks, so its centre is a mean and needn't be a level. Weight in a distant band can pull a mark far out, and the centre too.", "Densities of states are of both spins, and are converged to about 5%, except beside narrow peaks and in dips. Those at the Fermi level are averaged over about 0.1 eV, so beside a steep edge they take in its tail.", "The rest of the states lies in shells that aren't named, such as most elements' outer s, or in no orbital, as between the atoms. Most metals' empty p shells aren't projected on, so their neighbours' counts and shares take in part of that weight.", "The empty d shells of Sr and Ca are projected on for the shares, and not for the counts.", "The d shells of Sr and Ca are wide enough to take in part of the neighbours' states, so their weight at the Fermi level can be too high."], "caution": "The crystal's structure or ground state is in some doubt; see the notes after the results.", "values": {"filled_shells": {"Cu 3d": {"electrons_per_atom": 9.7, "centre_eV": -2.95, "lower_mark_eV": -3.6, "upper_mark_eV": -2.2}, "Ge 4s": {"electrons_per_atom": 1.6, "centre_eV": -8.19, "lower_mark_eV": -9.1, "upper_mark_eV": -3.9}, "Ge 4p": {"electrons_per_atom": 3.8, "centre_eV": -1.86, "lower_mark_eV": -4.1, "upper_mark_eV": -0.2}}, "states_at_the_fermi_level_per_eV_per_atom": 0.62, "mean_states_per_eV_per_atom_in_ranges_from_the_fermi_level": {"−1.5 to 0 eV": 0.65, "−0.3 to 0 eV": 0.8, "0 to 0.3 eV": 0.47, "0 to 1.5 eV": 0.31}, "shares_at_the_fermi_level_percent": {"Ge 4p": 58, "Cu 3d": 13, "Sr 4d": 12, "Ca 3d": 11, "Ge 4s": 1, "the rest": 6}, "states_at_the_fermi_level_per_eV_per_atom_of_its_element": {"Sr 4d": 0.43, "Ca 3d": 0.4, "Cu 3d": 0.24, "Ge 4s": 0.02, "Ge 4p": 1.09}}, "structure": {"cell": {"a": 4.152, "c": 8.82}, "sites": [["Sr", "1a", 0, 0, 0], ["Ca", "1b", 0, 0, 0.5], ["Cu", "2d", "1/3", "2/3", 0.265], ["Ge", "2d", "1/3", "2/3", 0.739]], "relaxed_in": "r²SCAN", "starting_structure": "a calculated one from the Alexandria database"}, "ground_state": {"method": "r²SCAN", "program": "our DFT code", "energy_above_hull_meV_per_atom": 27, "magnetic_order": "ferromagnetic", "kind_of_order_is_decided_in_this_method": false}, "notes_on_the_results": {"notes": ["Within 1.5 eV of the Fermi level the density of states, per eV and atom and averaged over about 0.1 eV, is highest (0.91) at −0.25 eV. It stays above half of that from −1.43 to +0.18 eV. Within 1.5 eV of the Fermi level it is lowest (0.16) at +0.80 eV.", "The remaining notes are on the crystal's structure and ground state.", "The magnetic order is undecided, since the lowest states are too close to rank with confidence. DFT often gives a metal weak moments that the real one lacks, so this one's may not be real."]}, "run_times": {"this_property": ["Our DFT code, r²SCAN single point with density of states, 4 runs (6 atoms, 2,592-point k-mesh for the density of states, spin-polarised): from 32 s (400 k-points) to 53 s (1,350 k-points) on 16 vCPUs (AMD EPYC), summing to 2.7 min.", "Of these, the runs added for the analysis of the shells (methods run: r²SCAN) used 23 vCPU-minutes.", "Of these, the runs added for the analysis of the Fermi level (methods run: r²SCAN) used 20 vCPU-minutes.", "A calculation may also rest on runs that weren't added for it."]}}